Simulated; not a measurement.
{"formula": "PbVO(PO4)", "space_group": "P-1", "property": "refractive index and optical absorption", "method": {"name": "r²SCAN+U by independent particles, moved to HSE06's gap, without excitons, local fields, phonons or spin–orbit coupling", "program": "dft", "known_error": "We have no test on magnets, and in our tests on 54 other crystals with direct gaps over 1.2 eV, it missed the refractive index measured below the gap by 3% on average."}, "notes": ["In a magnet one shift for all transitions is crude, and those within an ion's own shell, which colour many such crystals, are missing. If p, d or f levels of Pb form a band edge, spin–orbit coupling mixes them, which can brighten a weak or forbidden transition, though not one that parity forbids, and can shrink the spread between polarisations.", "The onsets share the error of HSE06's gap. In our tests on seven magnetic oxides of Ti or V, HSE06's gap was 0.9 to 2.2 eV wider than the measured one.", "The remaining notes are on the crystal's structure and ground state.", "In our tests on oxides, the gap in r²SCAN with a U missed measured ones by 0.5 eV on average, and was about as often too wide as too narrow.", "r²SCAN+U can choose the wrong magnetic order, or give one to a crystal that really has none."], "caution": "Some of these results are doubtful; see the notes after them.", "values": {"refractive_index_at_long_wavelengths": 1.97, "electronic_permittivity": 3.86, "refractive_index_at_589_nm": 2.01, "refractive_index_at_589_nm_by_polarisation": {"nearly perpendicular to the ab plane": 1.97, "at 38° from b": 2.01, "at 32° from a": 2.06}, "birefringence_at_long_wavelengths": 0.072, "birefringence_at_589_nm": 0.085, "abbe_number": 27, "onset_of_direct_absorption_at_1_per_μm_eV": 3.01, "onset_above_band_gap_eV": 0.07, "onset_of_direct_absorption_at_10_per_μm_eV": 5.28, "direct_absorption_at_589_nm_per_μm": 0, "efficiency_of_an_ideal_solar_cell_0.5_μm_thick_by_direct_absorption_percent": 2.7}, "structure": {"cell": {"a": 5.333, "b": 6.626, "c": 6.904, "alpha": 114.02, "beta": 107.24, "gamma": 95.27}, "sites": [["Pb", "2i", 0.0966, 0.2901, 0.0452], ["V", "2i", 0.3415, 0.8653, 0.7423], ["P", "2i", 0.3185, 0.3078, 0.6042], ["O", "2i", 0.0663, 0.2557, 0.3935], ["O", "2i", 0.267, 0.161, 0.7188], ["O", "2i", 0.2852, 0.9996, 0.0413], ["O", "2i", 0.3811, 0.5625, 0.7749], ["O", "2i", 0.4363, 0.7383, 0.4669]], "relaxed_in": "r²SCAN+U (U = 1 eV on V)", "starting_structure": "a calculated one from the Open Quantum Materials Database"}, "ground_state": {"method": "r²SCAN+U", "program": "dft", "energy_above_hull_meV_per_atom": 4, "magnetic_order": "antiferromagnetic"}, "notes_on_the_results": {"notes": ["Every transition is moved up by 1.45 eV, which makes the least direct gap 3.01 eV, as in HSE06. The band gap in HSE06 is 2.94 eV, and without phonons nothing is absorbed between the two.", "The transition across r²SCAN+U's least direct gap, at Γ, is weak: its Kane energy 2|p|²/m is 0.05 eV, as a mean over polarisations. No transition at that point up to 3.0 eV higher has a mean Kane energy of 1 eV.", "Some polarisation reaches 1 per μm at 3.01 eV, but from 3.47 to 4.16 eV none does, and only at 4.43 eV do they all. The first polarisation lies at 13° from b and the last at 58° from c, 70° apart. In between, the strongest absorption falls back to 0.00 per μm, at 3.64 eV.", "Up to 10 eV, the mean ε₂, smoothed by 0.1 eV, has peaks of 1.9 at 5.5 eV and 5.9 at 8.2 eV.", "Sunlight (AM1.5G) offers 2.2 mA/cm² above the band gap of 2.94 eV, of which a film 500 nm thick on a mirror, with no reflection at its front, absorbs 1.1 by direct transitions. With only the radiative loss of a perfect absorber with that gap, a film's efficiency would be 2.7%.", "A weaker band lies below the main absorption, and the onset at 1 per μm may be either's."]}, "run_times": {"this_property": ["HSE06 single point with band energies (16 atoms, 36 k-points, bands at 7 k-points, spin-polarised): 1.7 min on 16 vCPUs (Intel Xeon).", "r²SCAN+U single point with independent-particle optics (16 atoms, 210 k-points, 118 bands, k·p interpolation between the k-points, spin-polarised): 3.0 min on 16 vCPUs (Intel Xeon).", "r²SCAN+U single point with independent-particle optics (16 atoms, 210 k-points, 1 k-point for the optics, 33 empty bands, spin-polarised): 2.7 min on 16 vCPUs (Intel Xeon).", "Together these used 2.0 vCPU-hours."]}}